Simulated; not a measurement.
{"fragment": "CH3NCH2", "formula": "C2H5N", "face": "PtSi(011)", "about": "Part of a network of reactions for the thermal atomic layer deposition of PtSi on itself. The slab was cut from the crystal at rev-vdW-DF2's lattice (a = 5.657, b = 3.626, c = 5.967 Å), and is 8.2 Å thick, with its lowest 50% of atoms held and Si outermost. In rev-vdW-DF2 it had the lowest surface energy of 37 endings of 9 low-index faces that aren't polar, each in its smallest cell, at chemical potentials midway between those of the film's equilibria with its two neighbouring solids. In rev-vdW-DF2's tests of this slab with Cl, CO and an adatom, a finer k-mesh than the energies' moved an energy of adsorption by up to 0.02 eV (1.4%), and more held layers by 0.11 eV (9.7%), where the percentages are of those energies' mean size.", "method": "Plane-wave PAW DFT. rev-vdW-DF2 made the structures and vibrations, from starts that learned potentials proposed, and r²SCAN+rVV10, optB88-vdW and RPBE are single points on those structures. optB88-vdW is close kin to rev-vdW-DF2, so their agreement shows little, and RPBE has no dispersion, so it binds large fragments too weakly. A star marks what is adsorbed. Each fragment is alone in its cell on a clean face, where a film that grows is crowded and rough. Energies are electronic, with no zero-point energy unless they say so. The slab is Pt48Si48, with its lowest 48 atoms held, in a cell of 1.58 nm² by 25 Å, with a dipole correction. Its k-mesh is 2×2 shifted for structures and 2×2 shifted for energies, which are extrapolated from a Gaussian smearing of 0.2 eV. Each energy had a search for lower electronic states. rev-vdW-DF2's also tested for a magnet, and the other methods have spin only where it found one. Free molecules and solids were relaxed in rev-vdW-DF2 too, in cells and meshes of their own, and each method has one cutoff for them and the slab. Atoms count as bonded within 1.22 times the sum of their covalent radii plus 0.1 Å, and hollows of different stacking aren't told apart. Wavenumbers are with the slab held still, so by the reduced mass the stretch of a bond to one of its atoms is too low, by up to about half where that atom is much the lighter.", "search": "The learned potential PET-MAD relaxed 112 starts, which were made by docking it at random sites. It then tried 64 changes to the lowest. Another learned potential relaxed 144 more starts. DFT relaxed 2 of the proposed structures.", "known_errors": ["Against 9 binding energies of H, O and small molecules on Ru, Rh and Ir, derived from measurements, the mean absolute error was 0.33 eV (29% of the mean size) in rev-vdW-DF2, 0.49 (43%) in r²SCAN+rVV10, 0.33 (29%) in optB88-vdW and 0.29 (25%) in RPBE. In rev-vdW-DF2, all of them were too strong. RPBE's error is mostly that of NH₃ and two alkanes, which it binds too weakly or not at all. In rev-vdW-DF2, 7 differences between them of over 0.2 eV (0.61 on average) were 25% off, and 100% had the right sign. So rev-vdW-DF2 missed our pass mark (0.2 eV and 25%, with differences under 50% off and 85% right in sign). Trends between faces are barely tested. No measured case had a halogen, a precursor or a large ligand, or was on Mo or a compound.", "A random 75 early fragments were searched again, about three times as hard and from another seed. In rev-vdW-DF2 that found a state over 0.1 eV lower (3% of a mean formation energy) in 6 of them, by at most 0.8 eV. The larger ones among them had had about 50 to 65 starts on PET-MAD, where later ones have 112."], "first_starts_that_became_something_else_on_PET-MAD": {"CH2NCH2* + H*": 1}, "adsorption_energy_eV": {"reaction": "CH3NCH2(g) → CH3NCH2*", "rev-vdW-DF2": -1.97, "r²SCAN+rVV10": -2.29, "optB88-vdW": -1.97, "RPBE": -1.31, "range": "0.98 eV, 52% of their mean size (0.32 eV without RPBE)", "signs": "agree"}, "formation_energy_eV": {"reaction": "2 CH4(g) + NH3(g) → CH3NCH2* + 3 H2(g)", "rev-vdW-DF2": 1.14, "r²SCAN+rVV10": 1.2, "optB88-vdW": 1.08, "RPBE": 2.01, "range": "0.93 eV, 69% of their mean size (0.12 eV without RPBE)", "signs": "agree"}, "desorption": {"about": "Whole, by detailed balance with an ideal gas, assuming that every collision sticks with no barrier, on 15 sites a nm². It may react sooner. The adsorbate's atoms vibrate harmonically on a rigid slab, with imaginary modes and those under 50 cm⁻¹ raised to that, which understates the entropy of what is loosely bound.", "°C": [200, 300, 400], "rev-vdW-DF2_zero_point_change_on_adsorbing_eV": 0.06, "free_energy_of_adsorption_at_10_Pa_eV": {"rev-vdW-DF2": [-0.63, -0.37, -0.1], "r²SCAN+rVV10": [-0.96, -0.69, -0.43], "optB88-vdW": [-0.64, -0.37, -0.11], "RPBE": [0.02, 0.29, 0.55]}, "log10_rate_constant_per_s": {"rev-vdW-DF2": [-2.6, 0.8, 3.2], "r²SCAN+rVV10": [-6.1, -2.0, 0.8], "optB88-vdW": [-2.7, 0.8, 3.2], "RPBE": [4.3, 6.6, 8.1], "range": [10.4, 8.6, 7.3], "range_without_RPBE": [3.5, 2.8, 2.4]}}, "in_rev-vdW-DF2": {"bonded": "C to 1 Si; N to 1 Si", "bonds_to_the_slab_Å": {"C1–Si(s)": [1.96], "N4–Si(s)": [1.74]}, "own_bonds_Å": {"C1–H2": 1.1, "C1–H3": 1.1, "C1–N4": 1.49, "N4–C5": 1.46, "C5–H6": 1.1, "C5–H7": 1.1, "C5–H8": 1.1}, "bader_charge_e": -1.23, "bader_charges_e": {"C1": -0.29, "H2": 0.03, "H3": 0.02, "N4": -1.38, "C5": 0.35, "H6": 0.02, "H7": 0.01, "H8": 0.01}, "work_function_eV": {"clean": 5.07, "with_it": 4.61}, "largest_move_of_a_slab_atom_Å": 0.25, "wavenumbers_cm-1": "29 111 169 191 260 306 469 600 728 906 1083 1093 1119 1162 1232 1398 1413 1421 1454 2896 2899 2940 2947 2998", "structure_Å": "C1 0.00 0.00 1.69; H2 -0.84 0.57 2.13; H3 0.26 -0.82 2.37; N4 1.19 0.87 1.51; C5 2.00 1.05 2.71; H6 2.85 1.71 2.49; H7 1.40 1.51 3.52; H8 2.39 0.09 3.07; Si(s) -0.53 -0.78 -0.03; Si(s) 1.61 1.54 -0.04"}, "run_times": ["a search for a fragment's poses with the learned potential PET-MAD (104 atoms): 662 s on 16 vCPUs (AMD EPYC).", "relaxations with a learned potential, and not DFT (104 atoms): 11 s on one shared H100.", "rev-vdW-DF2 relaxation of a slab, 3 runs (96 to 104 atoms): 43 to 711 s each on 16 vCPUs (AMD EPYC, Intel Xeon).", "rev-vdW-DF2 single point on a slab, with a search for lower electronic states, 3 runs (96 to 104 atoms): 25 to 306 s each on 16 vCPUs (AMD EPYC).", "r²SCAN+rVV10 single point on a slab, with a search for lower electronic states, 2 runs (96 to 104 atoms): 137 to 344 s each on 16 vCPUs (AMD EPYC, Intel Xeon).", "optB88-vdW single point on a slab, with a search for lower electronic states, 2 runs (96 to 104 atoms): 42 to 64 s each on 16 vCPUs (AMD EPYC, Intel Xeon).", "RPBE single point on a slab, with a search for lower electronic states, 2 runs (96 to 104 atoms): 25 to 52 s each on 16 vCPUs (AMD EPYC, Intel Xeon).", "rev-vdW-DF2 force constants of an adsorbate by finite differences in the DFT code, 2 runs (104 atoms): 490 to 698 s each on 16 vCPUs (AMD EPYC)."]}